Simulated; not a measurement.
{"formula": "Sc2AgGa", "space_group": "Fm-3m", "property": "orbital make-up of the electronic states", "method": {"name": "r²SCAN, with Löwdin's projections of the states", "program": "our DFT code", "known_error": "In our tests on 61 crystals, our DFT code and VASP agreed within 0.05 eV on a centre and 1 point on a share nine times in ten, but another choice of orbitals often changes a share by 10 to 60% of itself, and typically moves a centre by 0.1 eV, or by 0.3 for an early metal's d and 0.7 for a metal's p."}, "notes": ["Our DFT code projects the states on free atoms' orbitals, made orthogonal by Löwdin's method, and our own script averages over energy, so counts and shares are approximate.", "A shell's centre is the mean energy of the middle 80% of its filled states, over all its element's atoms, and its marks are the means around their 10% and 90% points. Its count includes its share of the bonds, so a formally empty shell has one too.", "Energies are from the Fermi level, and states are counted down to −12 eV, or −17 for Sc 3d, Ga 4s and Ga 4p. A shell may have gaps between its marks, so its centre is a mean and needn't be a level. Weight in a distant band can pull a mark far out, and the centre too.", "Densities of states are of both spins, and are converged to about 5%, except beside narrow peaks and in dips. Those at the Fermi level are averaged over about 0.1 eV, so beside a steep edge they take in its tail.", "The rest of the states lies in shells that aren't named, such as most elements' outer s, or in no orbital, as between the atoms. Most metals' empty p shells aren't projected on, so their neighbours' counts and shares take in part of that weight.", "The d shell of Sc is wide enough to take in part of the neighbours' states, so its weight in the filled states and at the Fermi level can be too high."], "structure": {"cell": {"a": 6.771}, "sites": [["Sc", "8c", 0.25, 0.25, 0.25], ["Ag", "4a", 0, 0, 0], ["Ga", "4b", 0.5, 0.5, 0.5]], "relaxed_in": "r²SCAN", "starting_structure": "a calculated one from the Open Quantum Materials Database"}, "values": {"filled_shells": {"Sc 3d": {"electrons_per_atom": 1.8, "centre_eV": -1.89, "lower_mark_eV": -5.4, "upper_mark_eV": -0.3}, "Ag 4d": {"electrons_per_atom": 9.7, "centre_eV": -5.47, "lower_mark_eV": -5.7, "upper_mark_eV": -4.9}, "Ga 4s": {"electrons_per_atom": 1.3, "centre_eV": -6.54, "lower_mark_eV": -7.7, "upper_mark_eV": -3.5}, "Ga 4p": {"electrons_per_atom": 3.0, "centre_eV": -2.17, "lower_mark_eV": -4.9, "upper_mark_eV": -0.7}}, "states_at_the_fermi_level_per_eV_per_atom": 0.55, "mean_states_per_eV_per_atom_in_ranges_from_the_fermi_level": {"−1.5 to 0 eV": 0.57, "−0.3 to 0 eV": 0.4, "0 to 0.3 eV": 1.03, "0 to 1.5 eV": 0.97}, "shares_at_the_fermi_level_percent": {"Sc 3d": 81, "Ga 4p": 4, "Ag 4d": 3, "the rest": 11}, "states_at_the_fermi_level_per_eV_per_atom_of_its_element": {"Sc 3d": 0.88, "Ag 4d": 0.068, "Ga 4s": 0.007, "Ga 4p": 0.095}}, "ground_state": {"method": "r²SCAN", "program": "our DFT code", "energy_above_hull_meV_per_atom": 17, "magnetic_order": "none"}, "notes_on_the_results": {"notes": ["Within 1.5 eV of the Fermi level the density of states, per eV and atom and averaged over about 0.1 eV, is highest (1.50) at the upper end of that range. Within 1.5 eV of the Fermi level it is lowest (0.37) at +0.55 eV."]}, "run_times": {"this_property": ["Our DFT code, r²SCAN single point with density of states (4 atoms, 9×9×9 k-mesh, 17×17×17 k-mesh for the density of states): 12 s on 4 vCPUs (AMD EPYC)."]}}